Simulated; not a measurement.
{"formula": "Ni2NbSn", "space_group": "Fm-3m", "property": "Mössbauer parameters", "of": {"nucleus": "119Sn"}, "method": {"name": "r²SCAN", "program": "dft", "known_error": "In our tests its isomer shifts missed 27 measured ones by 0.12 mm/s on average, and its splittings were typically a quarter off, and too large for tin(II)."}, "notes": ["The parameters are for atoms at rest.", "The isomer shift is against CaSnO₃ or SnO₂, from the density at the nucleus by a straight line that is fitted to measured shifts. How well it ranks similar crystals hasn't been tested.", "The values leave out spin–orbit coupling.", "The remaining notes are on the crystal's structure and ground state.", "A real form can lie above another if it is made at high pressure or temperature. DFT can also misrank two forms, as r²SCAN puts rutile above anatase, and hcp Co above bcc."], "structure": {"cell": {"a": 6.149}, "sites": [["Ni", "8c", 0.25, 0.25, 0.25], ["Nb", "4a", 0, 0, 0], ["Sn", "4b", 0.5, 0.5, 0.5]], "relaxed_in": "r²SCAN", "starting_structure": "a measured one from the Crystallography Open Database"}, "values": {"sites": {"Sn": {"isomer_shift_mm_per_s": 1.15, "quadrupole_splitting_mm_per_s": 0}}}, "ground_state": {"method": "r²SCAN", "program": "dft", "energy_above_hull_meV_per_atom": 87, "magnetic_order": "none"}, "notes_on_the_results": {"notes": ["By Löwdin's projections, Sn's valence shell holds 1.28 s and 3.24 p electrons. These counts move charge from anions to cations, so they compare only between sites with like neighbours, and to about 0.03 electron. In a few test crystals an s electron was worth about +3.6 mm/s of shift, and a p electron −0.4.", "The remaining notes are on the crystal's structure and ground state.", "Another structure of this formula, one from Alexandria in space group P6_3/mmc, lies 47 meV per atom below the crystal."]}, "run_times": {"this_property": ["r²SCAN single point with electric field gradients, 2 runs (4 atoms): 18 s (19×19×19 k-mesh) and 25 s (26×26×26 k-mesh) on 4 vCPUs (Intel Xeon).", "r²SCAN single point (4 atoms, 15×15×15 k-mesh): 10 s on 4 vCPUs (Intel Xeon).", "Together these used 3.5 vCPU-minutes."]}}